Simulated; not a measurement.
{"material": "amorphous In₀.₈Ta₀.₂O₁.₇ on AlGaAs₂", "family": "amorphous insulators on silicon, germanium and other cubic channels", "design": {"channel": "AlGaAs2", "host": "In", "guest": "Ta", "share": 0.2, "nitrogen": 0}, "what": "one periodic stack of amorphous In₀.₈Ta₀.₂O₁.₇ and AlGaAs₂(001), with two interfaces", "formula": "Al24Ga24In40Ta10As40O97", "method": "A stack is periodic, with two abrupt interfaces on AlGaAs₂(001), and has no native oxide, interlayer, hydrogen or fixed charge. Both of the channel's faces end in Al and Ga. The insulator has just enough extra anions to take the electrons of the faces' cut bonds. The channel is an unstrained, ordered cell of eight atoms, and not a random alloy. The insulator was melted and quenched between the faces by the learned potential PET-MAD, with every mass set to 25 u, under restraints that keep the channel whole, its back bonds free of anions, the anions apart and the film unpolarised. Then r²SCAN relaxed it for up to about eight steps at one k-point, with the channel's inner planes held, and lined up the two sides by the potentials at their atoms. The insulator's edges are medians over 6 cells of the glass alone, which PET-MAD quenched and r²SCAN relaxed. They are from PBE0 with 1/ε∞ of exact exchange, in one snapshot of PET-MAD's zero-point and 300 K vibrations. The channel's edges are HSE06's at r²SCAN's lattice, with the valence edge raised as spin–orbit coupling raises r²SCAN's. The code is our DFT code, but for the channel's lattice and spin–orbit shift and the glass's ε∞, which are VASP's.", "check_against_measurements": {"summary": "This method failed its check, against internal photoemission from one group on 12 channels and photoemission from seven groups on silicon. Between channels, a change in the insulator's conduction edge over the channel's valence edge was 0.68 eV off (root mean square), where 0.5 was allowed and predicting no change gives 0.70. A change of insulator was 0.69 eV off for electrons, against 0.64, and 0.87 for holes, against 0.92. Without silica, both were about twice as far off as predicting no change. Against internal photoemission, the conduction edges of insulators other than silica lay 0.5 eV too low on silicon, on average, and 0.5 eV too high on germanium. Barriers for holes were 0.7 eV too high on average, and Al₂O₃'s and HfO₂'s on silicon 0.9 to 2.3 eV too high. Nine of the alloy channels weren't compared, SiGe among them. The channel's gap, which the barrier for electrons subtracts, is unchecked, as are the density, the permittivity and the bonds.", "properties": {}}, "caveats": ["The potential feels no long-range field, and it sets where the ions near the interface end up, and so the interface's dipole. Melting eight pairs again in r²SCAN moved their mean barriers by up to 0.7 eV, and the standard errors leave that out.", "A stack has a gap if r²SCAN gives it over 0.3 eV at its one k-point. The others are averaged in, and the mean is unsound if they are the majority.", "By our own rule, a cell is partly crystallised if its cations' strongest Bragg peak is over half a perfect crystal's. Glassy ones have 0.15 to 0.4 of it, and some lie between.", "The hybrid's gaps of these glasses can miss those of real films by about 2 eV either way. Silica's is 9.9 eV against a measured 8.9 (Afanas'ev and Stesmans, 2000)."], "this_stack": {"electron_barrier_ev": -1.106, "hole_barrier_ev": 2.918, "r2scan_gap_at_one_k_point_ev": 0.774}, "mean_of_all_stacks": {"electron_barrier_ev": null, "hole_barrier_ev": null, "percent_with_a_gap": 40.0}, "partly_crystallised": false, "strongest_bragg_peak_of_the_cations": 0.276, "mean_atom_of_the_channel_faces": {"bonds_to_insulator_anions": 2.062, "bonds_to_insulator_cations": 0.125, "bonds_along_the_face": 0.0, "share_with_under_four_bonds": 0.0}, "largest_force_left_ev_angstrom": 0.048, "quench_ps": 14.1, "structure_from_learned_potential": {"lattice_angstrom": [[11.347, 0.0, 0.0], [0.0, 11.347, 0.0], [0.0, 0.0, 32.166]], "sites_fractional": [["Al", 0.9837, 0.9627, 0.4507], ["Ga", 0.2493, 0.2576, 0.4337], ["Al", 0.9677, 0.4706, 0.4418], ["Ga", 0.2622, 0.7562, 0.4423], ["Al", 0.4696, 0.9626, 0.4454], ["Ga", 0.7659, 0.2485, 0.4425], ["Al", 0.4796, 0.4773, 0.439], ["Ga", 0.7524, 0.7751, 0.4343], ["As", 0.1133, 0.3786, 0.3951], ["As", 0.3743, 0.116, 0.3988], ["As", 0.1162, 0.8656, 0.3999], ["As", 0.3764, 0.6237, 0.3969], ["As", 0.6244, 0.3651, 0.3985], ["As", 0.8899, 0.1182, 0.4004], ["As", 0.6149, 0.8863, 0.3933], ["As", 0.8709, 0.6242, 0.3988], ["Al", 0.9969, 0.2455, 0.3523], ["Ga", 0.2431, 0.9951, 0.3553], ["Al", 0.9972, 0.7467, 0.3536], ["Ga", 0.2489, 0.5021, 0.3529], ["Al", 0.4969, 0.245, 0.354], ["Ga", 0.7541, 0.0063, 0.3537], ["Al", 0.499, 0.7494, 0.3522], ["Ga", 0.7451, 0.4974, 0.3544], ["As", 0.1246, 0.125, 0.3087], ["As", 0.3754, 0.375, 0.3087], ["As", 0.1246, 0.625, 0.3087], ["As", 0.3754, 0.875, 0.3087], ["As", 0.6246, 0.125, 0.3087], ["As", 0.8754, 0.375, 0.3087], ["As", 0.6246, 0.625, 0.3087], ["As", 0.8754, 0.875, 0.3087], ["Al", 0.0, 0.0, 0.2646], ["Ga", 0.25, 0.25, 0.2646], ["Al", 0.0, 0.5, 0.2646], ["Ga", 0.25, 0.75, 0.2646], ["Al", 0.5, 0.0, 0.2646], ["Ga", 0.75, 0.25, 0.2646], ["Al", 0.5, 0.5, 0.2646], ["Ga", 0.75, 0.75, 0.2646], ["As", 0.1246, 0.375, 0.2205], ["As", 0.3754, 0.125, 0.2205], ["As", 0.1246, 0.875, 0.2205], ["As", 0.3754, 0.625, 0.2205], ["As", 0.6246, 0.375, 0.2205], ["As", 0.8754, 0.125, 0.2205], ["As", 0.6246, 0.875, 0.2205], ["As", 0.8754, 0.625, 0.2205], ["Al", 0.0, 0.25, 0.1764], ["Ga", 0.25, 0.0, 0.1764], ["Al", 0.0, 0.75, 0.1764], ["Ga", 0.25, 0.5, 0.1764], ["Al", 0.5, 0.25, 0.1764], ["Ga", 0.75, 0.0, 0.1764], ["Al", 0.5, 0.75, 0.1764], ["Ga", 0.75, 0.5, 0.1764], ["As", 0.1246, 0.125, 0.1323], ["As", 0.3754, 0.375, 0.1323], ["As", 0.1246, 0.625, 0.1323], ["As", 0.3754, 0.875, 0.1323], ["As", 0.6246, 0.125, 0.1323], ["As", 0.8754, 0.375, 0.1323], ["As", 0.6246, 0.625, 0.1323], ["As", 0.8754, 0.875, 0.1323], ["Al", 0.9953, 0.0029, 0.0857], ["Ga", 0.2471, 0.2554, 0.0887], ["Al", 0.995, 0.5057, 0.0866], ["Ga", 0.2446, 0.7558, 0.0873], ["Al", 0.5, 0.0007, 0.0888], ["Ga", 0.7489, 0.2504, 0.0845], ["Al", 0.5002, 0.4988, 0.0888], ["Ga", 0.7554, 0.7441, 0.0888], ["As", 0.1302, 0.388, 0.0449], ["As", 0.3765, 0.1309, 0.0453], ["As", 0.1042, 0.8611, 0.0411], ["As", 0.389, 0.6382, 0.0468], ["As", 0.6052, 0.3672, 0.0415], ["As", 0.8802, 0.135, 0.0372], ["As", 0.6241, 0.8681, 0.0491], ["As", 0.876, 0.6306, 0.0402], ["Al", 0.037, 0.2591, 0.9937], ["Ga", 0.2205, 0.0183, 0.0143], ["Al", 0.9462, 0.7563, 0.9743], ["Ga", 0.2841, 0.5021, 0.0044], ["Al", 0.4544, 0.2696, 0.9915], ["Ga", 0.7575, 0.9748, 0.0048], ["Al", 0.5235, 0.7417, 0.9973], ["Ga", 0.7211, 0.5143, 0.0045], ["O", 0.0157, 0.2841, 0.6483], ["In", 0.7233, 0.9959, 0.4974], ["In", 0.7332, 0.0385, 0.7184], ["O", 0.2162, 0.1826, 0.7344], ["In", 0.4131, 0.7041, 0.5981], ["O", 0.6512, 0.7436, 0.4783], ["O", 0.7757, 0.0431, 0.8509], ["O", 0.8097, 0.7936, 0.8833], ["Ta", 0.1433, 0.7098, 0.6319], ["O", 0.0101, 0.7327, 0.5367], ["O", 0.5808, 0.633, 0.8745], ["O", 0.3637, 0.1079, 0.6478], ["O", 0.1528, 0.4141, 0.7903], ["O", 0.6421, 0.9742, 0.9627], ["In", 0.8437, 0.3353, 0.7536], ["Ta", 0.4827, 0.9909, 0.6663], ["O", 0.8853, 0.6366, 0.9442], ["O", 0.5292, 0.5741, 0.5763], ["In", 0.3407, 0.3567, 0.5124], ["O", 0.8508, 0.3812, 0.4611], ["O", 0.7356, 0.1738, 0.4912], ["O", 0.9625, 0.6856, 0.8174], ["In", 0.2927, 0.3152, 0.6003], ["O", 0.688, 0.5651, 0.7904], ["O", 0.8277, 0.2011, 0.7072], ["O", 0.7445, 0.3742, 0.5672], ["O", 0.2006, 0.0687, 0.8091], ["O", 0.4554, 0.1896, 0.7514], ["In", 0.7044, 0.7461, 0.6733], ["O", 0.2979, 0.3694, 0.6593], ["In", 0.6071, 0.2522, 0.577], ["O", 0.4595, 0.8845, 0.6204], ["O", 0.4534, 0.6868, 0.7342], ["O", 0.7589, 0.4222, 0.9587], ["O", 0.3853, 0.4444, 0.7353], ["O", 0.8121, 0.3273, 0.8824], ["O", 0.0354, 0.3465, 0.9489], ["In", 0.685, 0.2829, 0.6733], ["In", 0.1256, 0.5813, 0.534], ["In", 0.8992, 0.1674, 0.8731], ["O", 0.9015, 0.9651, 0.7213], ["O", 0.248, 0.2603, 0.9109], ["In", 0.3628, 0.2645, 0.7042], ["O", 0.0117, 0.5098, 0.4911], ["In", 0.0422, 0.5577, 0.7813], ["O", 0.9781, 0.4253, 0.571], ["O", 0.2427, 0.4462, 0.5551], ["In", 0.4703, 0.9616, 0.5517], ["O", 0.1155, 0.8712, 0.6063], ["O", 0.1154, 0.556, 0.6636], ["O", 0.43, 0.2695, 0.5582], ["O", 0.5467, 0.1736, 0.8378], ["O", 0.7285, 0.6906, 0.6128], ["In", 0.0327, 0.1777, 0.7014], ["O", 0.1933, 0.6278, 0.7457], ["In", 0.2124, 0.0248, 0.6187], ["In", 0.6734, 0.4497, 0.8461], ["O", 0.3126, 0.6696, 0.6515], ["O", 0.0413, 0.2402, 0.8427], ["O", 0.5205, 0.5301, 0.4887], ["O", 0.4344, 0.8078, 0.9589], ["O", 0.8238, 0.4301, 0.6457], ["O", 0.2871, 0.9684, 0.5571], ["In", 0.7109, 0.6593, 0.9187], ["In", 0.8628, 0.7491, 0.5734], ["O", 0.504, 0.1879, 0.9475], ["O", 0.266, 0.9725, 0.9589], ["In", 0.4757, 0.9889, 0.9364], ["In", 0.2769, 0.5301, 0.6919], ["O", 0.2949, 0.7838, 0.8824], ["O", 0.1358, 0.1413, 0.9816], ["O", 0.8525, 0.8788, 0.9709], ["O", 0.677, 0.8523, 0.8034], ["In", 0.4049, 0.6348, 0.8782], ["O", 0.6337, 0.5806, 0.6823], ["O", 0.8037, 0.5638, 0.8705], ["O", 0.5768, 0.9454, 0.8824], ["O", 0.3573, 0.3791, 0.9781], ["O", 0.2688, 0.8617, 0.7828], ["O", 0.497, 0.7763, 0.5432], ["O", 0.9276, 0.4906, 0.7364], ["Ta", 0.5842, 0.2468, 0.7869], ["In", 0.1588, 0.8462, 0.5353], ["In", 0.304, 0.9349, 0.8442], ["O", 0.588, 0.1202, 0.6803], ["Ta", 0.5935, 0.6482, 0.5213], ["O", 0.635, 0.9059, 0.687], ["O", 0.9852, 0.6678, 0.6178], ["In", 0.7686, 0.7041, 0.8216], ["O", 0.7728, 0.2011, 0.6211], ["Ta", 0.6217, 0.9905, 0.8267], ["O", 0.6607, 0.088, 0.7743], ["Ta", 0.3223, 0.7153, 0.7655], ["O", 0.7944, 0.9098, 0.5482], ["O", 0.8811, 0.7358, 0.6923], ["O", 0.356, 0.8751, 0.4584], ["O", 0.179, 0.1802, 0.5861], ["O", 0.6274, 0.64, 0.977], ["In", 0.6854, 0.2673, 0.9288], ["O", 0.8108, 0.129, 0.9305], ["O", 0.0062, 0.2395, 0.7609], ["O", 0.0601, 0.9929, 0.4979], ["O", 0.7526, 0.6072, 0.5351], ["O", 0.516, 0.3969, 0.8046], ["In", 0.8013, 0.0422, 0.5912], ["O", 0.6448, 0.3506, 0.7324], ["In", 0.9793, 0.6916, 0.8846], ["O", 0.5689, 0.3663, 0.8924], ["O", 0.2109, 0.7065, 0.4933], ["O", 0.5693, 0.3553, 0.6309], ["In", 0.7627, 0.955, 0.9124], ["O", 0.358, 0.6295, 0.8127], ["Ta", 0.1949, 0.1069, 0.9247], ["O", 0.0644, 0.7787, 0.9373], ["O", 0.3379, 0.0564, 0.892], ["In", 0.852, 0.4527, 0.5223], ["O", 0.4541, 0.9752, 0.8086], ["In", 0.2466, 0.7777, 0.9467], ["O", 0.3332, 0.4656, 0.874], ["O", 0.2312, 0.6909, 0.5778], ["In", 0.0929, 0.1482, 0.5306], ["O", 0.112, 0.7964, 0.6824], ["O", 0.247, 0.5867, 0.9549], ["In", 0.1904, 0.439, 0.9172], ["In", 0.9054, 0.45, 0.918], ["O", 0.8646, 0.9142, 0.6323], ["O", 0.6119, 0.0687, 0.5743], ["In", 0.3328, 0.4421, 0.8038], ["O", 0.3698, 0.372, 0.4509], ["In", 0.3332, 0.0424, 0.7617], ["O", 0.9361, 0.1725, 0.5669], ["O", 0.8447, 0.8962, 0.4593], ["Ta", 0.9707, 0.8894, 0.6767], ["Ta", 0.9103, 0.3112, 0.6059], ["In", 0.417, 0.2725, 0.8782], ["O", 0.7401, 0.3037, 0.8044], ["O", 0.0541, 0.5231, 0.8862], ["In", 0.933, 0.5608, 0.6743], ["O", 0.0761, 0.0309, 0.6675], ["O", 0.2032, 0.2398, 0.4897], ["O", 0.3924, 0.9466, 0.7105], ["O", 0.0628, 0.0647, 0.898], ["Ta", 0.1447, 0.2308, 0.7999], ["In", 0.5701, 0.5281, 0.7411], ["O", 0.3023, 0.2694, 0.8234], ["O", 0.5408, 0.9991, 0.4916], ["In", 0.6639, 0.514, 0.6174]]}, "structure_after_r2scan": {"lattice_angstrom": [[11.347, 0.0, 0.0], [0.0, 11.347, 0.0], [0.0, 0.0, 32.166]], "sites_fractional": [["Al", 0.994, 0.9667, 0.4483], ["Ga", 0.2568, 0.265, 0.4336], ["Al", 0.972, 0.4723, 0.4426], ["Ga", 0.2711, 0.7566, 0.4397], ["Al", 0.4644, 0.9689, 0.4473], ["Ga", 0.7739, 0.2446, 0.4438], ["Al", 0.4898, 0.4811, 0.4388], ["Ga", 0.7615, 0.7737, 0.4337], ["As", 0.1185, 0.3828, 0.3958], ["As", 0.3755, 0.1191, 0.3991], ["As", 0.1231, 0.8643, 0.3986], ["As", 0.3844, 0.6244, 0.3961], ["As", 0.6309, 0.3622, 0.3998], ["As", 0.8952, 0.1195, 0.3996], ["As", 0.6168, 0.8879, 0.3956], ["As", 0.873, 0.6214, 0.3986], ["Al", 0.0012, 0.2494, 0.3523], ["Ga", 0.2454, 0.997, 0.3544], ["Al", 0.9982, 0.7468, 0.3532], ["Ga", 0.2519, 0.5048, 0.3524], ["Al", 0.5001, 0.2469, 0.354], ["Ga", 0.7549, 0.0071, 0.3537], ["Al", 0.5033, 0.7529, 0.3518], ["Ga", 0.7458, 0.4961, 0.3539], ["As", 0.1246, 0.125, 0.3087], ["As", 0.3754, 0.375, 0.3087], ["As", 0.1246, 0.625, 0.3087], ["As", 0.3754, 0.875, 0.3087], ["As", 0.6246, 0.125, 0.3087], ["As", 0.8754, 0.375, 0.3087], ["As", 0.6246, 0.625, 0.3087], ["As", 0.8754, 0.875, 0.3087], ["Al", 0.0, 0.0, 0.2646], ["Ga", 0.25, 0.25, 0.2646], ["Al", 0.0, 0.5, 0.2646], ["Ga", 0.25, 0.75, 0.2646], ["Al", 0.5, 0.0, 0.2646], ["Ga", 0.75, 0.25, 0.2646], ["Al", 0.5, 0.5, 0.2646], ["Ga", 0.75, 0.75, 0.2646], ["As", 0.1246, 0.375, 0.2205], ["As", 0.3754, 0.125, 0.2205], ["As", 0.1246, 0.875, 0.2205], ["As", 0.3754, 0.625, 0.2205], ["As", 0.6246, 0.375, 0.2205], ["As", 0.8754, 0.125, 0.2205], ["As", 0.6246, 0.875, 0.2205], ["As", 0.8754, 0.625, 0.2205], ["Al", 0.0, 0.25, 0.1764], ["Ga", 0.25, 0.0, 0.1764], ["Al", 0.0, 0.75, 0.1764], ["Ga", 0.25, 0.5, 0.1764], ["Al", 0.5, 0.25, 0.1764], ["Ga", 0.75, 0.0, 0.1764], ["Al", 0.5, 0.75, 0.1764], ["Ga", 0.75, 0.5, 0.1764], ["As", 0.1246, 0.125, 0.1323], ["As", 0.3754, 0.375, 0.1323], ["As", 0.1246, 0.625, 0.1323], ["As", 0.3754, 0.875, 0.1323], ["As", 0.6246, 0.125, 0.1323], ["As", 0.8754, 0.375, 0.1323], ["As", 0.6246, 0.625, 0.1323], ["As", 0.8754, 0.875, 0.1323], ["Al", 0.9962, 0.002, 0.0857], ["Ga", 0.2485, 0.2545, 0.0887], ["Al", 0.9976, 0.5036, 0.0868], ["Ga", 0.2457, 0.7543, 0.0878], ["Al", 0.5014, 0.9996, 0.0885], ["Ga", 0.7506, 0.2487, 0.085], ["Al", 0.5018, 0.497, 0.0886], ["Ga", 0.7562, 0.7431, 0.0891], ["As", 0.1329, 0.387, 0.044], ["As", 0.3789, 0.1302, 0.0445], ["As", 0.1051, 0.8575, 0.0407], ["As", 0.3911, 0.6385, 0.0467], ["As", 0.607, 0.3637, 0.0409], ["As", 0.8828, 0.1348, 0.037], ["As", 0.6257, 0.8666, 0.0485], ["As", 0.8786, 0.6295, 0.0404], ["Al", 0.0411, 0.2542, 0.9937], ["Ga", 0.2243, 0.014, 0.0147], ["Al", 0.9549, 0.756, 0.9757], ["Ga", 0.2877, 0.5012, 0.0045], ["Al", 0.4563, 0.2682, 0.9902], ["Ga", 0.7617, 0.9737, 0.0053], ["Al", 0.529, 0.7365, 0.9974], ["Ga", 0.7263, 0.5108, 0.0052], ["O", 0.0336, 0.2798, 0.6483], ["In", 0.7247, 0.9802, 0.4917], ["In", 0.7535, 0.0414, 0.7171], ["O", 0.2314, 0.179, 0.7363], ["In", 0.4268, 0.7095, 0.597], ["O", 0.6665, 0.7703, 0.482], ["O", 0.7898, 0.0394, 0.8508], ["O", 0.8211, 0.7912, 0.8842], ["Ta", 0.1617, 0.7079, 0.6317], ["O", 0.0273, 0.7509, 0.5367], ["O", 0.5901, 0.6264, 0.8765], ["O", 0.3796, 0.1131, 0.6496], ["O", 0.1699, 0.4117, 0.792], ["O", 0.6508, 0.9815, 0.962], ["In", 0.8595, 0.3416, 0.7547], ["Ta", 0.5011, 0.9961, 0.6658], ["O", 0.8965, 0.6345, 0.9452], ["O", 0.5473, 0.5828, 0.5755], ["In", 0.3417, 0.3609, 0.5134], ["O", 0.8603, 0.3768, 0.4625], ["O", 0.7475, 0.1602, 0.4909], ["O", 0.9781, 0.6833, 0.8189], ["In", 0.2841, 0.3278, 0.601], ["O", 0.7031, 0.5631, 0.7909], ["O", 0.842, 0.2086, 0.7082], ["O", 0.7473, 0.3797, 0.5681], ["O", 0.214, 0.0643, 0.8095], ["O", 0.4713, 0.1898, 0.7513], ["In", 0.7215, 0.7491, 0.6726], ["O", 0.3116, 0.3708, 0.66], ["In", 0.6071, 0.261, 0.5795], ["O", 0.47, 0.8886, 0.6207], ["O", 0.4687, 0.6826, 0.7334], ["O", 0.7679, 0.4201, 0.9591], ["O", 0.4017, 0.4415, 0.7359], ["O", 0.824, 0.3262, 0.8827], ["O", 0.0441, 0.3405, 0.9485], ["In", 0.7, 0.288, 0.6741], ["In", 0.1298, 0.592, 0.5333], ["In", 0.9113, 0.1667, 0.873], ["O", 0.928, 0.9844, 0.7116], ["O", 0.2565, 0.2525, 0.9109], ["In", 0.374, 0.2594, 0.7036], ["O", 0.0133, 0.5186, 0.4917], ["In", 0.0607, 0.5564, 0.7834], ["O", 0.9875, 0.4204, 0.5708], ["O", 0.2443, 0.4565, 0.5551], ["In", 0.4826, 0.9662, 0.5531], ["O", 0.1224, 0.8735, 0.6148], ["O", 0.1321, 0.5545, 0.664], ["O", 0.4319, 0.2866, 0.5613], ["O", 0.5636, 0.1687, 0.8377], ["O", 0.7476, 0.6929, 0.6122], ["In", 0.0374, 0.1684, 0.7027], ["O", 0.2116, 0.6234, 0.7478], ["In", 0.2305, 0.0298, 0.6178], ["In", 0.6847, 0.4465, 0.847], ["O", 0.3292, 0.6641, 0.6501], ["O", 0.0553, 0.2345, 0.8423], ["O", 0.5415, 0.5451, 0.4856], ["O", 0.4446, 0.8034, 0.9579], ["O", 0.842, 0.432, 0.6462], ["O", 0.2976, 0.9671, 0.5586], ["In", 0.7217, 0.6567, 0.9197], ["In", 0.8805, 0.7641, 0.5741], ["O", 0.507, 0.1875, 0.9458], ["O", 0.2735, 0.9675, 0.9595], ["In", 0.4849, 0.9846, 0.9361], ["In", 0.2936, 0.5297, 0.6932], ["O", 0.3037, 0.7794, 0.8824], ["O", 0.1402, 0.1365, 0.9816], ["O", 0.8573, 0.8761, 0.9715], ["O", 0.6939, 0.848, 0.8031], ["In", 0.4141, 0.6293, 0.8808], ["O", 0.6579, 0.5821, 0.6831], ["O", 0.8147, 0.5615, 0.8711], ["O", 0.5904, 0.942, 0.882], ["O", 0.3578, 0.3777, 0.9768], ["O", 0.2855, 0.858, 0.7823], ["O", 0.5083, 0.7831, 0.5431], ["O", 0.9453, 0.4964, 0.7371], ["Ta", 0.6004, 0.2429, 0.787], ["In", 0.1827, 0.8531, 0.5268], ["In", 0.3162, 0.9307, 0.8444], ["O", 0.6059, 0.1247, 0.6808], ["Ta", 0.6103, 0.657, 0.521], ["O", 0.6555, 0.911, 0.6842], ["O", 0.004, 0.6653, 0.6165], ["In", 0.7845, 0.7005, 0.8229], ["O", 0.7874, 0.2034, 0.622], ["Ta", 0.6372, 0.9858, 0.8266], ["O", 0.6772, 0.0839, 0.7737], ["Ta", 0.3411, 0.7113, 0.7667], ["O", 0.7887, 0.9123, 0.5472], ["O", 0.8985, 0.7463, 0.6896], ["O", 0.3483, 0.8831, 0.4621], ["O", 0.191, 0.1816, 0.5835], ["O", 0.6351, 0.6368, 0.9775], ["In", 0.6966, 0.2654, 0.9294], ["O", 0.823, 0.1287, 0.9302], ["O", 0.0215, 0.2422, 0.761], ["O", 0.0741, 0.9974, 0.4952], ["O", 0.7677, 0.6124, 0.5333], ["O", 0.5329, 0.3928, 0.8052], ["In", 0.805, 0.0485, 0.5878], ["O", 0.6613, 0.3529, 0.7335], ["In", 0.9922, 0.6893, 0.8864], ["O", 0.5798, 0.3605, 0.8923], ["O", 0.2216, 0.7014, 0.4906], ["O", 0.5833, 0.3644, 0.6334], ["In", 0.775, 0.9536, 0.9132], ["O", 0.3791, 0.6262, 0.8138], ["Ta", 0.2018, 0.1006, 0.9253], ["O", 0.0733, 0.7785, 0.9383], ["O", 0.3489, 0.0507, 0.8927], ["In", 0.8591, 0.4514, 0.5231], ["O", 0.4691, 0.971, 0.809], ["In", 0.2555, 0.7756, 0.947], ["O", 0.3438, 0.4606, 0.8747], ["O", 0.2446, 0.7058, 0.5769], ["In", 0.0961, 0.1533, 0.5291], ["O", 0.1268, 0.7875, 0.6844], ["O", 0.2573, 0.5861, 0.954], ["In", 0.2026, 0.4325, 0.9183], ["In", 0.9164, 0.4483, 0.919], ["O", 0.8886, 0.9135, 0.6245], ["O", 0.6101, 0.0774, 0.5814], ["In", 0.3509, 0.4375, 0.8049], ["O", 0.3784, 0.3791, 0.4526], ["In", 0.3502, 0.0405, 0.7622], ["O", 0.9437, 0.1735, 0.5663], ["O", 0.859, 0.894, 0.4563], ["Ta", 0.9994, 0.8907, 0.669], ["Ta", 0.9241, 0.3102, 0.6078], ["In", 0.4287, 0.2628, 0.8802], ["O", 0.7561, 0.3013, 0.8047], ["O", 0.0662, 0.52, 0.8874], ["In", 0.9497, 0.5667, 0.6749], ["O", 0.1045, 0.0355, 0.6669], ["O", 0.2087, 0.2457, 0.4896], ["O", 0.4162, 0.9489, 0.7107], ["O", 0.0707, 0.0587, 0.898], ["Ta", 0.1605, 0.2271, 0.7999], ["In", 0.587, 0.5275, 0.7409], ["O", 0.3186, 0.2637, 0.8237], ["O", 0.5408, 0.0073, 0.4926], ["In", 0.6817, 0.5178, 0.6166]]}, "definitions": "The barrier for holes is the channel's valence edge less the insulator's, and that for electrons is the insulator's conduction edge less the channel's. By our own rule, the glass's valence edge passes over one filled level for every 20 anions, which in oxides usually puts it 0.2 to 0.7 eV under the highest, and with nitrogen can put it further. Its conduction edge passes over up to as many empty levels that are spread over fewer than ten atoms.", "notes_on_the_results": {"why_null": "Most of this design's stacks have no gap, so charge can cross their interfaces and pin the line-up. The mean barriers are left null, as are those of each stack with no gap."}, "run_times": ["r²SCAN and HSE06 on the channel's crystal in our DFT code (8 atoms): 41 s on 16 vCPUs (AMD EPYC).", "melt, quench and vibrations of the glass with PET-MAD, 6 runs (108 atoms): 2,632 to 2,988 s each on 4 vCPUs (AMD EPYC).", "r²SCAN relaxation of the glass in our DFT code, 6 runs (108 atoms): 119 to 1,068 s each on 16 vCPUs (AMD EPYC, Intel Xeon).", "levels of the glass in our DFT code, once with HSE06 and twice with dielectric-dependent PBE0, 6 runs (108 atoms): 270 to 510 s each on 16 vCPUs (AMD EPYC, Intel Xeon).", "melt and quench of the insulator on the channel with PET-MAD, 10 runs (235 atoms): 576 to 1,310 s each on 16 vCPUs (AMD EPYC, Intel Xeon).", "r²SCAN relaxation of the stack in our DFT code, 10 runs (235 atoms): 218 to 436 s each on 16 vCPUs (AMD EPYC, Intel Xeon)."]}